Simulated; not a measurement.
{"formula": "Sr9Co2Mn5O21", "space_group": "C2/c", "property": "electric field gradients and quadrupole couplings", "method": {"name": "r²SCAN+U (U = 2.3 eV on Co and 1.7 eV on Mn)", "program": "dft", "known_error": "In our tests on 74 crystals, none a known magnet or with a U, 83 quadrupole couplings lay typically 10% from the measured ones, but small ones can be far off, and in four salts with nearly degenerate d orbitals Fe's Mössbauer splittings were mostly 1.6 to 3 times too large."}, "notes": ["The gradients are for atoms at rest. Vzz is the tensor's principal value of largest size. A coupling is the size of eQVzz/h, for the isotope's tabulated quadrupole moment Q (Stone, IAEA, INDC(NDS)-0833, 2021). A site's number counts its element's sites in the structure's order.", "The gradients are those of the magnetic state, whose order, uneven filling of the orbitals or slight distortion can give a site a gradient or an asymmetry that the structure's symmetry forbids. Where it makes a site's atoms differ, the largest is given. An NQR line leaves out the hyperfine field of that order, which would split it.", "The remaining notes are on the crystal's structure and ground state.", "In our tests on oxides, the gap in r²SCAN with a U missed measured ones by 0.5 eV on average, and was about as often too wide as too narrow.", "r²SCAN+U can choose the wrong magnetic order, or give one to a crystal that really has none.", "With a U, an order of the d orbitals can distort a crystal far more than it really does."], "caution": "Some of these results are doubtful; see the notes after them.", "structure": {"cell": {"a": 16.623, "b": 9.592, "c": 13.204, "beta": 114.78}, "sites": [["Sr", "4e", 0, 0.574, 0.25], ["Sr", "8f", 0.0659, 0.0719, 0.9147], ["Sr", "8f", 0.1105, 0.3936, 0.0846], ["Sr", "8f", 0.1615, 0.0874, 0.2497], ["Sr", "8f", 0.2091, 0.428, 0.4139], ["Co", "8f", 0.1102, 0.2484, 0.5729], ["Mn", "4c", 0.25, 0.25, 0], ["Mn", "8f", 0.035, 0.2492, 0.3566], ["Mn", "8f", 0.1799, 0.2515, 0.7903], ["O", "4e", 0, 0.0975, 0.25], ["O", "8f", 0.0142, 0.165, 0.0546], ["O", "8f", 0.0621, 0.4096, 0.4465], ["O", "8f", 0.0758, 0.3248, 0.2503], ["O", "8f", 0.0785, 0.1601, 0.7026], ["O", "8f", 0.1355, 0.3143, 0.9024], ["O", "8f", 0.1413, 0.4071, 0.705], ["O", "8f", 0.1471, 0.1729, 0.4467], ["O", "8f", 0.2097, 0.1585, 0.0977], ["O", "8f", 0.2263, 0.0957, 0.9016], ["O", "8f", 0.233, 0.1899, 0.7023]], "relaxed_in": "r²SCAN+U (U = 2.3 eV on Co and 1.7 eV on Mn)", "starting_structure": "a calculated one from the Materials Project"}, "values": {"sites": {"Sr1": {"Vzz_1e21_V_per_m2": -5.44, "asymmetry": 0.53, "isotope": "87Sr", "quadrupole_coupling_size_MHz": 40.1, "highest_NQR_line_MHz": 6.53}, "Sr2": {"Vzz_1e21_V_per_m2": 4.66, "asymmetry": 0.25, "isotope": "87Sr", "quadrupole_coupling_size_MHz": 34.4, "highest_NQR_line_MHz": 5.7}, "Sr3": {"Vzz_1e21_V_per_m2": 4.72, "asymmetry": 0.25, "isotope": "87Sr", "quadrupole_coupling_size_MHz": 34.8, "highest_NQR_line_MHz": 5.77}, "Sr4": {"Vzz_1e21_V_per_m2": -5.0, "asymmetry": 0.58, "isotope": "87Sr", "quadrupole_coupling_size_MHz": 36.9, "highest_NQR_line_MHz": 5.98}, "Sr5": {"Vzz_1e21_V_per_m2": 4.54, "asymmetry": 0.19, "isotope": "87Sr", "quadrupole_coupling_size_MHz": 33.5, "highest_NQR_line_MHz": 5.56}, "Co": {"Vzz_1e21_V_per_m2": -5.0, "asymmetry": 0.67, "Vzz_axis": "at 39° to its shortest bond (to O)", "isotope": "59Co", "quadrupole_coupling_size_MHz": 50.8, "highest_NQR_line_MHz": 10.4}, "Mn1": {"Vzz_1e21_V_per_m2": -1.04, "asymmetry": 0.07, "isotope": "55Mn", "quadrupole_coupling_size_MHz": 8.3, "highest_NQR_line_MHz": 2.49}, "Mn2": {"Vzz_1e21_V_per_m2": -1.15, "asymmetry": 0.27, "isotope": "55Mn", "quadrupole_coupling_size_MHz": 9.14, "highest_NQR_line_MHz": 2.7}, "Mn3": {"Vzz_1e21_V_per_m2": -1.36, "asymmetry": 0.24, "isotope": "55Mn", "quadrupole_coupling_size_MHz": 10.9, "highest_NQR_line_MHz": 3.22}, "O1": {"Vzz_1e21_V_per_m2": -6.11, "asymmetry": 0.18, "isotope": "17O", "quadrupole_coupling_size_MHz": 3.78, "highest_NQR_line_MHz": 1.13}, "O2": {"Vzz_1e21_V_per_m2": 5.11, "asymmetry": 0.83, "isotope": "17O", "quadrupole_coupling_size_MHz": 3.16, "highest_NQR_line_MHz": 0.86}, "O3": {"Vzz_1e21_V_per_m2": 4.98, "asymmetry": 0.88, "isotope": "17O", "quadrupole_coupling_size_MHz": 3.08, "highest_NQR_line_MHz": 0.832}, "O4": {"Vzz_1e21_V_per_m2": -6.12, "asymmetry": 0.21, "isotope": "17O", "quadrupole_coupling_size_MHz": 3.79, "highest_NQR_line_MHz": 1.13}, "O5": {"Vzz_1e21_V_per_m2": 5.6, "asymmetry": 0.65, "isotope": "17O", "quadrupole_coupling_size_MHz": 3.47, "highest_NQR_line_MHz": 0.972}, "O6": {"Vzz_1e21_V_per_m2": -6.18, "asymmetry": 0.41, "isotope": "17O", "quadrupole_coupling_size_MHz": 3.83, "highest_NQR_line_MHz": 1.11}, "O7": {"Vzz_1e21_V_per_m2": 5.83, "asymmetry": 0.6, "isotope": "17O", "quadrupole_coupling_size_MHz": 3.61, "highest_NQR_line_MHz": 1.02}, "O8": {"Vzz_1e21_V_per_m2": 4.73, "asymmetry": 0.78, "isotope": "17O", "quadrupole_coupling_size_MHz": 2.93, "highest_NQR_line_MHz": 0.803}, "O9": {"Vzz_1e21_V_per_m2": -6.16, "asymmetry": 0.43, "isotope": "17O", "quadrupole_coupling_size_MHz": 3.81, "highest_NQR_line_MHz": 1.11}, "O10": {"Vzz_1e21_V_per_m2": -6.13, "asymmetry": 0.44, "isotope": "17O", "quadrupole_coupling_size_MHz": 3.8, "highest_NQR_line_MHz": 1.1}, "O11": {"Vzz_1e21_V_per_m2": 5.35, "asymmetry": 0.54, "isotope": "17O", "quadrupole_coupling_size_MHz": 3.31, "highest_NQR_line_MHz": 0.944}}}, "ground_state": {"method": "r²SCAN+U", "program": "dft", "energy_above_hull_meV_per_atom": 2, "magnetic_order": "antiferromagnetic", "kind_of_order_is_decided_in_this_method": false}, "notes_on_the_results": {"notes": ["By Löwdin's projections, Co's d orbitals hold 7.25 electrons, and dxy + dx²−y² − (dxz + dyz)/2 − dz² is −0.05, with z along the axis of Vzz. These counts move charge from anions to cations, so they compare only between sites with like neighbours, and to about 0.03 electron. A positive imbalance makes Vzz more positive, but uneven p orbitals, which aren't counted, often outweigh it.", "Where the asymmetry is near 1, Vzz's sign and axis say little.", "The remaining notes are on the crystal's structure and ground state.", "The crystal's relaxation began in space group R-3c with 74 atoms in the primitive cell, and didn't keep that symmetry.", "The magnetic order is undecided, since the lowest states are too close to rank with confidence.", "The electrons with a U may settle in several states, and this is the lowest that a search found in this cell."]}, "run_times": {"this_property": ["r²SCAN+U single point with electric field gradients (148 atoms, 24 k-points, spin-polarised): 4.8 min on 32 vCPUs (AMD EPYC).", "r²SCAN+U single point (148 atoms, 24 k-points, spin-polarised): 7.4 min on 32 vCPUs (AMD EPYC).", "Together these used 6.5 vCPU-hours."]}}